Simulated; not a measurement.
{"property": "adsorption energy beyond DFT", "adsorbate": "HfCl4", "adsorbate_name": "hafnium tetrachloride", "adsorbate_formula": "Cl4Hf", "surface": "bare Pt(111)", "series": ["Adsorption of compounds of Hf on bare Pt(111), changing the ligands", "Adsorption of the compounds MCl4 on bare Pt(111), changing the central atom M", "Adsorption of HfCl4 on the close-packed faces of bare metals, changing the metal"], "definition": "The energy of the slab with one adsorbate, less those of the relaxed clean slab and the free adsorbate, so that a negative one means binding. It has no zero-point, thermal or spin–orbit term.", "slab": "The slab was cut from the bulk crystal, with 4 atomic layers. The lowest 2 are held at the bulk's places. Its cell has 64 Pt, and one adsorbate on one side, which is 0.94 per nm².", "structures": "A value beyond DFT is from single points on r²SCAN+rVV10's lattice and structures, and not at its own minimum. The structure with the adsorbate is the lowest found in which it stays whole, from poses that learned potentials proposed. Its Hf is bonded to 2 Pt of the surface; 3 of its Cl are each bonded to 1 Pt of the surface.", "methods": {"RPA": "Exact exchange and the RPA's correlation on PBEsol's orbitals, with PAW, cutoffs of 570 eV for the orbitals and 200 eV for the response, and the DFT code's own corrections for that cutoff and for the mesh. It takes the whole slab, without spin, in a cell 24 Å high, with a shifted 2×2 mesh, and the free adsorbate in a box. The slab has Fermi–Dirac smearing of 0.1 eV.", "the functionals": "Plane-wave PAW DFT, with a dipole correction and Gaussian smearing of 0.2 eV, extrapolated to none. r²SCAN+rVV10 relaxed the slabs at a cutoff of 570 eV with a Γ-centred 3×3 mesh. rev-vdW-DF2 and vdW-DF2 each relaxed the lowest structure and its references again, with no search of its own (so a looser form may be lower in it) and with the slab scaled to its own lattice, at 510 eV (570 for vdW-DF2). The free adsorbate is in a box, at Γ with 0.01 eV of smearing. The DFT code's cutoffs are the middle of a smooth edge, and its single points have its search for lower electronic states. The slab's runs have no spin."}, "known_errors": {"beyond DFT": "This sort of face and adsorbate is unchecked against measurements. Against 16 measured energies of NH₃ and small organic molecules on Cu, Ag, Au and Pt, RPA erred by 0.12 eV (18%) on average, and missed our marks for changes between like cases; r²SCAN+rVV10 erred by 0.22 eV (31%) in the same cases. In tests of convergence alone, a finer mesh or a higher response cutoff moved the RPA by 0.01 eV (1%) on average.", "the functionals": "Against 16 measured energies of NH₃ and small organic molecules on Cu, Ag, Au and Pt, r²SCAN+rVV10 failed our check. It missed them by 0.22 eV on average (31% of their mean), always binding too strongly, and changes between like cases by 0.22 eV (42%). The other methods' errors in the energies were 11% in rev-vdW-DF2, 34% in vdW-DF2 and 55% in RPBE (4 cases). None of those adsorbates had Cl or Hf. Against the RPA on its own structures, on Cu, Ru, Mo and TiN, r²SCAN+rVV10 bound molecules more strongly by 0.42 eV on average (44%, in 38 cases), and atoms and radicals by 0.45 eV (12%, in 17). rev-vdW-DF2 did so by 21% and 13%. In 70 random cases, two searches that were at least as thorough as this one differed by over 0.05 eV in five (by up to 1.2 eV, or about 50%), and in a sixth only one of them found a minimum with the molecule whole. So a lower structure is missed in a few per cent or more. In 25 cases, 1.3 to 2 times the area moved the energy by 0.02 eV on average (1%), and 0.19 at most. On ten metallic faces two more held layers moved CO's and O's energies by 0.06 eV on average (2%), and by 0.13 at most."}, "notes": ["The energies here count from the unsheared slab, with the crystal's own stacking."], "adsorption_energy_eV": {"RPA": -1.71, "r²SCAN+rVV10": -2.01, "rev-vdW-DF2": -1.57, "vdW-DF2": -0.84}, "agreement": "All the methods agree on the sign.", "structure": {"about": "In Å, from the slab's nearest atom, with z along the outward normal.", "cell_ang": [[11.102, 0.0, 0.0], [-5.551, 9.615, 0.0], [0.0, 0.0, 28.0]], "adsorbate": ["Hf 2.34 -0.86 2.26", "Cl 4.40 -2.28 2.41", "Cl 3.12 0.51 3.98", "Cl 0.07 0.23 2.41", "Cl 1.11 -2.97 2.49"], "nearest_atoms_of_the_slab": ["Pt 0.00 0.00 0.00", "Pt 4.22 -2.44 0.00", "Pt 2.84 0.04 -0.04", "Pt 1.37 -2.50 0.00", "Pt 0.00 -4.87 -0.12", "Pt 1.42 2.41 -0.11", "Pt 5.60 0.01 -0.12", "Pt 6.99 -2.43 -0.12", "Pt -1.37 2.40 -0.12", "Pt 2.80 -4.88 -0.12", "Pt -1.41 -2.45 -0.12", "Pt 5.59 -4.85 -0.11", "Pt -2.77 -0.02 -0.11"]}, "run_times": ["the RPA on PBEsol's orbitals, in the DFT code, 2 runs (64 to 69 atoms): 206 to 222 s each on one H200.", "the RPA on PBEsol's orbitals, for the free adsorbate, in the DFT code (5 atoms): 23 s on one H100."]}